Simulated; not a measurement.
{"formula": "C16H24CaN6O10S4", "space_group": "P-1", "property": "spin–orbit splittings at the band edges", "method": {"name": "r²SCAN with spin–orbit coupling", "program": "dft", "known_error": "In our tests on 11 semiconductors with no atom heavier than tellurium, r²SCAN's split-off energies were typically 5% under the measured ones (in Carrier and Wei, arXiv:cond-mat/0403409), while its gaps are usually too narrow, and its spin splittings have had only one test against measurement (Sakano et al., arXiv:1205.3005)."}, "notes": ["The bands, and so the gap, were made self-consistent with spin–orbit coupling, with no atom moved.", "The crystal has an inversion, which with time reversal keeps every level twofold, so no band's spins are split.", "Coordinates of k are in the reciprocal axes of the conventional cell.", "The remaining notes are on the crystal's structure and ground state.", "In a crystal of molecules, the gap in r²SCAN+rVV10 was typically 35 to 45% narrower than by G₀W₀ in our tests."], "values": {"r²SCAN_gap_without_the_coupling_eV": 2.84, "r²SCAN_gap_with_the_coupling_eV": 2.84, "valence_top_at": "near k = (0.02, −0.19, 0.17)", "conduction_bottom_at": "near k = (0.08, 0.33, 0.42)", "valence_spin_splitting_meV": 0, "valence_spin_splitting_coefficient_α_eV_Å": 0, "conduction_spin_splitting_meV": 0, "conduction_spin_splitting_coefficient_α_eV_Å": 0}, "structure": {"cell": {"a": 6.662, "b": 9.652, "c": 10.758, "alpha": 64.03, "beta": 86.61, "gamma": 83.13}, "sites": [["Ca", "1a", 0, 0, 0], ["C", "2i", 0.0468, 0.3665, 0.4234], ["C", "2i", 0.0913, 0.2451, 0.5529], ["C", "2i", 0.0907, 0.3439, 0.3056], ["C", "2i", 0.1774, 0.1023, 0.5638], ["C", "2i", 0.1789, 0.2014, 0.3162], ["C", "2i", 0.2227, 0.0765, 0.4463], ["C", "2i", 0.3112, 0.9246, 0.4612], ["C", "2i", 0.432, 0.547, 0.7098], ["O", "2i", 0.0992, 0.7363, 0.0985], ["O", "2i", 0.1348, 0.0565, 0.1665], ["O", "2i", 0.1638, 0.3343, 0.0474], ["O", "2i", 0.3024, 0.0638, 0.8854], ["O", "2i", 0.4589, 0.1545, 0.1568], ["N", "2i", 0.3365, 0.8116, 0.5822], ["N", "2i", 0.3847, 0.5652, 0.8236], ["N", "2i", 0.4174, 0.6738, 0.5874], ["H", "2i", -0.0242, 0.4781, 0.4128], ["H", "2i", 0.04, 0.6796, 0.0565], ["H", "2i", 0.0579, 0.2603, 0.6464], ["H", "2i", 0.0555, 0.4359, 0.2042], ["H", "2i", 0.2108, 0.0078, 0.6646], ["H", "2i", 0.2226, 0.6792, 0.1488], ["H", "2i", 0.3571, 0.1636, 0.8482], ["H", "2i", 0.3446, 0.6739, 0.8146], ["H", "2i", 0.3539, 0.9088, 0.3684], ["H", "2i", 0.4064, 0.9898, 0.8732], ["H", "2i", 0.3574, 0.4718, 0.9128], ["H", "2i", 0.4532, 0.6582, 0.4998], ["S", "2i", 0.239, 0.1857, 0.1597], ["S", "2i", 0.4844, 0.6276, 0.2884]], "relaxed_in": "r²SCAN+rVV10", "starting_structure": "a measured one from the Crystallography Open Database"}, "ground_state": {"method": "r²SCAN+rVV10", "program": "dft", "energy_above_hull_meV_per_atom": 191, "magnetic_order": "none"}, "notes_on_the_results": {"notes": ["Without the coupling, neither edge is a threefold level that lies clear of the other bands, so no split-off energy is given.", "The remaining notes are on the crystal's structure and ground state.", "Its volume ends 5% smaller than in the measured structure from which it began. The calculation leaves out thermal and zero-point expansion."]}, "run_times": {"this_property": ["r²SCAN single point, 2 runs (61 atoms): 21 s (24 k-points) and 50 s (72 k-points) on 16 vCPUs (Intel Xeon).", "r²SCAN single point with band energies, 2 runs (61 atoms, 24 k-points): 44 s (bands at 31 k-points) and 58 s (bands at 80 k-points) on 16 vCPUs (Intel Xeon).", "r²SCAN+SOC single point with band energies (61 atoms, 24 k-points, with a search for the band edges over many further k-points): 43 s on 16 vCPUs (Intel Xeon).", "Together these used 58 vCPU-minutes."]}}